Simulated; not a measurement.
{"formula": "NiFeO3", "space_group": "R3", "property": "piezoelectric response", "method": {"name": "r²SCAN+U (U = 2.4 eV on Ni and 2.5 eV on Fe), from the Berry phases and stresses of strained cells, the Born charges and the vibrations at Γ, at 0 K, with those charges from Berry phases, and with the electronic permittivity in HSE06, in its magnetic order", "program": "dft", "known_error": "In our tests of r²SCAN on three crystals like wurtzite, d₃₃ was 2 to 20% from the measured one, and a soft crystal's coefficients, or those whose electrons' and atoms' parts largely cancel, can be much further off; none of those tests was on a magnet."}, "notes": ["Perturbation theory here doesn't take r²SCAN with spin, so the electronic permittivity, on which k² and g rest in part, is HSE06's. In our tests HSE06's electronic permittivity was 5% below the measured one in MnO, and 7 to 25% below PBEsol+U's in four oxides.", "The coefficients are the independent ones of one domain, in Voigt's notation, with x along a and y in the plane of a and b. e is for a held strain, and d for a free crystal. Both change sign in the inverted crystal.", "The remaining notes are on the crystal's structure and ground state.", "In our tests on oxides, the gap in r²SCAN with a U missed measured ones by 0.5 eV on average, and was about as often too wide as too narrow.", "r²SCAN+U can choose the wrong magnetic order, or give one to a crystal that really has none."], "caution": "The crystal's structure or ground state is in some doubt; see the notes after the results.", "structure": {"cell": {"a": 4.979, "c": 13.539}, "sites": [["Ni", "3a", 0, 0, 0], ["Ni", "3a", 0, 0, 0.2924], ["Fe", "3a", 0, 0, 0.5001], ["Fe", "3a", 0, 0, 0.7983], ["O", "9b", -0.002, 0.7036, 0.893], ["O", "9b", 0.0065, 0.367, 0.0662]], "relaxed_in": "r²SCAN+U (U = 2.4 eV on Ni and 2.5 eV on Fe)", "starting_structure": "a calculated one from the Materials Project"}, "values": {"largest_longitudinal_e_C_per_m2": 0.41, "largest_longitudinal_d_pC_per_N": 2.2, "largest_shear_d_pC_per_N": 4.4, "size_of_hydrostatic_d_pC_per_N": 0.5, "largest_longitudinal_g_mV_m_per_N": 15.9, "largest_thickness_coupling_k2_percent": 0.4, "largest_shear_thickness_coupling_k2_percent": 1.0, "largest_clamped_film_e31f_C_per_m2": 0.6, "largest_harvesting_figure_GPa": 2.4, "e_C_per_m2": {"e11": -0.4, "e14": -0.1, "e15": -0.02, "e22": 0.04, "e31": 0.13, "e33": -0.39}, "d_pC_per_N": {"d11": -2.2, "d14": -1.0, "d15": -0.1, "d22": 0.2, "d31": 0.8, "d33": -2.1}, "elastic_constants_GPa": {"C11": 331, "C12": 146, "C13": 120, "C33": 273, "C44": 92.5, "C14": 2.9, "C15": 3.3}}, "ground_state": {"method": "r²SCAN+U", "program": "dft", "energy_above_hull_meV_per_atom": 93, "magnetic_order": "ferrimagnetic", "kind_of_order_is_decided_in_this_method": false}, "notes_on_the_results": {"notes": ["The longitudinal e is largest in size along (x, y, z) = (0.47, 0.88, 0.07), at +0.41 C/m². Of that, +0.12 comes from the electrons with the atoms held, and +0.29 from the atoms' shifts, to which the vibration at 474 cm⁻¹ (88% O, by kinetic energy) gives +0.18.", "A plate's most nearly longitudinal thickness vibration has a coupling k² of up to 0.4%, with the plate's normal along c. Along it, the static permittivity with the cell held is 15.1, and the stiffness against stretching is 273 GPa. A shear thickness vibration's k² is up to 1.0%, with the normal along (x, y, z) = (0.03, 0.90, 0.42). Its motion is along (x, y, z) = (0.91, 0.13, −0.38), with an e of 0.38 C/m² in size and a stiffness at zero field of 95.5 GPa. The static permittivity along that normal is 16.8.", "In a film that its substrate holds in the plane, the transverse coefficient e₃₁,f, which is the charge on its faces for a stretch in the plane, is up to 0.60 C/m² in size, with the film's normal along (x, y, z) = (−0.53, 0.84, 0.09). With that normal, e₃₁,f is +0.60 C/m² for a stretch along (x, y, z) = (0.84, 0.51, 0.19), against +0.09 for one across that. Of the +0.60, +0.10 comes from the electrons with the atoms held, and +0.50 from the atoms' shifts, to which the vibration at 474 cm⁻¹ (88% O, by kinetic energy) gives +0.31. The harvesting figure e₃₁,f²/ε is up to 2.4 GPa, with the normal along (x, y, z) = (−0.53, 0.84, 0.10), where the film's relative permittivity is 17.2.", "In size, the largest longitudinal d is 2.2 pC/N, along (x, y, z) = (0.47, 0.88, 0.10). The largest voltage coefficient g of a plate with electrodes on its faces, which is d over the free crystal's permittivity, both along its normal, is 15.9 mV m/N, along c. The largest shear coefficient of any cut is 4.4 pC/N in size, with the field along (x, y, z) = (−0.03, 0.99, 0.11), and the shear in a plane that contains the field. The hydrostatic coefficient, which is the polarisation that an equal pressure on all sides gives, is 0.5 pC/N in size. For a field along the polar axis, in whichever sense gives the larger result, the least of the three principal strain coefficients is −0.8 pC/N. That is no further from zero than its error of 0.8 pC/N, so its sign isn't settled.", "For comparison, the crystal was relaxed again and calculated wholly in PBEsol, with a U of 3.5 eV on Fe and 6.2 eV on Ni. Its volume there is 0.3% smaller. Its gap on the k-mesh is then 0.73 eV. That gives a largest longitudinal e of 0.46 C/m² and d of 2.6 pC/N. That relaxation, and any run in PBEsol with phonons or Berry phases, count in this record's times, but not in its values.", "The remaining notes are on the crystal's structure and ground state.", "The magnetic order is undecided, since the runs disagree on how the lowest states rank."]}, "run_times": {"this_property": ["r²SCAN+U finite-difference Γ-point phonons with their ground state (10 atoms, 432 k-points, spin-polarised): 6.1 min on 16 vCPUs (AMD EPYC).", "r²SCAN+U single point with Berry-phase polarisation, 26 runs (10 atoms, spin-polarised): from 15 s to 48 s (both of those: 8×8×8 k-mesh) on 16 vCPUs, summing to 14 min.", "HSE06 single point (10 atoms, 98 k-points, spin-polarised): 27 s on 16 vCPUs (AMD EPYC).", "HSE06 DFPT permittivity and Born charges with their ground state (10 atoms, 98 k-points, further k-points of its own for the field's response, spin-polarised): 3.9 min on 16 vCPUs (AMD EPYC).", "PBEsol+U single point, 2 runs (10 atoms, spin-polarised): 11 s (98 k-points) and 27 s (8×8×8 k-mesh) on 4 vCPUs (AMD EPYC).", "PBEsol+U relaxation, 2 runs (10 atoms, spin-polarised): 11 s (432 k-points, 2 steps) and 17 s (6×6×6 k-mesh, 10 steps) on 16 vCPUs (AMD EPYC).", "PBEsol+U single point with band energies (10 atoms, 432 k-points, bands at 249 k-points, spin-polarised): 23 s on 16 vCPUs (AMD EPYC).", "PBEsol+U single point with band energies, 2 runs (10 atoms, 432 k-points, spin-polarised): 28 s (bands at 45 k-points) and 28 s (bands at 15 k-points) on 4 vCPUs (AMD EPYC).", "PBEsol+U DFPT Γ-point phonons, permittivity and Born charges with their ground state (10 atoms, 245 k-points, further k-points of its own for the field's response, spin-polarised): 71 s on 16 vCPUs (AMD EPYC).", "PBEsol+U single point with Berry-phase polarisation (10 atoms, 9×9×9 k-mesh, spin-polarised): 33 s on 4 vCPUs (AMD EPYC).", "PBEsol+U single point with Berry-phase polarisation, 4 runs (10 atoms, 9×9×9 k-mesh, spin-polarised): 26 to 36 s each on 16 vCPUs, summing to 2.1 min.", "Together these used 7.7 vCPU-hours."]}}